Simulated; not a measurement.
{"title": "Dissociative adsorption, on bare Ta(110): AlHMe₂ monomer dissociates at its bond to H", "sort": "dissociative adsorption", "process": "Steps of this sort occur in chemical vapour and atomic layer deposition. These molecules and this surface are one of many combinations that were calculated for comparison, and need not be a working process.", "equation": "AlHMe₂ → AlMe₂* + H*", "notation": "A star marks what is bound to the surface. Me is methyl. AlHMe₂ arrives as a monomer. Such compounds can form dimers or chains, and the energies leave out what it takes to part those.", "surface": "bare Ta(110)", "molecules": ["AlHMe₂, hydridodimethylaluminium (DMAH)"], "series": [{"series": "on several surfaces: AlHMe₂ monomer dissociates at its bond to H", "what_changes": "the surface", "here": "bare Ta(110)"}], "method": {"slab": "The slab was cut from the bulk crystal, with 4 atomic layers. The lowest 2 are held at the bulk's places. The cell has r²SCAN+rVV10's own lattice constants. For this record DFT relaxed all but the 32 held atoms of the slab's 64 (Ta₆₄), in a periodic cell of 11.41 by 11.41 Å at 109° (1.23 nm²) that is 27.5 Å high.", "dft": "Plane-wave PAW DFT in our DFT code, with a cutoff of 510 eV (around which the plane waves fade out), a 3×3 mesh of k-points shifted from Γ by 0.5 and 0.5 of a step, Gaussian smearing of 0.2 eV and a dipole correction. Each gas is one molecule in a box, at the same cutoff. Structures were converged on r²SCAN+rVV10's own forces, to 0.03 eV/Å unless a doubt says otherwise, by our optimiser, in which a learned potential only chooses the next point. Each energy is then a single point with a search for lower electronic states, magnetic ones included. The values in rev-vdW-DF2 and RPBE are such single points on r²SCAN+rVV10's structures, and not those methods' own minima or saddles. RPBE has no dispersion term, so can put a state that dispersion binds, as it does a large adsorbed molecule, far too high.", "search": "Paths were searched with the potential PET-MAD (PET-MAD-S 1.6, learned from r²SCAN without spin), with D3(BJ) added. From 3 choices of reacting atoms it relaxed 288 poses with the bonds half made, tried to climb from 39 of them to saddles, and drove the bonds from 20 other starts, and found 27 paths, repeats included. The choices were of these sorts: over one Ta atom; with the molecule's Al brought to a Ta atom bonded to ten Ta, and its H to a Ta atom bonded to ten Ta. A second learned potential made 180 further searches for saddles and relaxed 200 poses of the adsorbed gas. One of the lowest paths was then tried in DFT. A lower path, or another reaction altogether, may exist. Any barrier between the gas and the path's start wasn't searched for in DFT.", "zero_point_terms": "They are harmonic, from the vibrations of 12 atoms at and around the reacting bonds, with all the others held. Each is for r²SCAN+rVV10's own states, and needn't suit a method whose value is between others.", "warnings": "The optimiser's points go through the program's interface for dynamics, which can warn of a trajectory's energy whenever the search jumps to an unrelated structure. A real change of electronic state at a given structure shows against its single point, and is then listed as a doubt."}, "known_errors": ["This sort of step missed our check against measurements. Against 10 barriers from the gas to the dissociation of H₂, CH₄ and NH₃ on elemental metals, derived from experiments, r²SCAN+rVV10 was off by 0.34 eV on average (55% of their mean size), and too low in 9. Of 24 differences over 0.3 eV between those cases, r²SCAN+rVV10 had the right sign in 24, and was off by 0.26 eV (35%) on average. Most of the references are for a rigid face, where ours relaxes. That of H₂ on Ru is on the way in from the gas, where ours is a later saddle. No precursor was checked.", "In 97 random steps of this kind, searched with one potential, a second search with twice the tries found a path more than 0.1 eV lower, or one with no barrier, in 16, where barriers averaged 0.9 eV. Three slower ones hadn't ended, and neither search can find a mechanism that wasn't among its routes.", "On our structures, mostly of non-metals, VASP's single points repeated 133 of r²SCAN+rVV10's barriers to 0.008 eV on average (1% of their mean size), and 159 reaction energies to 0.012 eV (1%). A finer k-mesh moved such values by under 0.01 eV on average (under 1%), and by 0.17 eV at most.", "Energies are electronic ones, extrapolated to no smearing, with no zero-point, thermal or entropy terms and no spin–orbit coupling. They hold for this slab and coverage, and the slab's size wasn't varied for this case."], "reacting_bonds": {"site_and_mechanism": "with the molecule's Al brought to a Ta atom bonded to ten Ta, and its H to a Ta atom bonded to ten Ta (as the search began, since a pair that it drew together doesn't meet on the path)", "bonds_to_break": ["Al65–H66"], "pairs_that_the_search_drew_together": ["Al65–Ta50", "H66–Ta62"]}, "outcome": "No barrier was found along this path. DFT followed it downhill to the reacted state. It starts 0.29 eV below the reactants apart, with the gas's nearest atom 3.0 Å from one of the surface's.", "values": [{"quantity": "barrier from the path's start to its end", "definition": "No saddle was found, in r²SCAN+rVV10. The other methods didn't test that.", "eV": {"r²SCAN+rVV10": 0.0}}, {"quantity": "reaction energy", "definition": "The energy of the path's end less that of the reactants apart. It's negative where the step releases energy. The product is the minimum in which this path ends, and may not be the lowest.", "eV": {"r²SCAN+rVV10": -3.38, "rev-vdW-DF2": -2.85, "RPBE": -2.2}, "agreement": "The slab's 2 methods with dispersion agree on the sign, and span 0.53 eV, or 16% of r²SCAN+rVV10's value. RPBE, without dispersion, has the same sign as r²SCAN+rVV10.", "zero_point_term_to_add_eV": {"r²SCAN+rVV10": 0.03}}], "notes": ["A separate search over sites and conformers found no product of this equation alone that lies more than 0.05 eV below this path's.", "DFT's first path had no barrier, and ended on the surface, before anything left, at -3.38 eV from the reactants apart in r²SCAN+rVV10. It then tried the proposed paths whose products the potential put lower. That gave a path whose saddles and end reach -3.17 eV, and whose last energy, with any further reactions, is -3.17 eV. It was less sound or not clearly better, so this record gives the first. The first's last energy is -3.38 eV."], "states": {"about": "All of these are r²SCAN+rVV10's, unless a key names another method. An atom's number is its place in the cell, and a bonded neighbour is any atom within about 1.3 times the sum of the covalent radii, which at a saddle can be a mere contact. Energies count from the surface before the step, with any arriving gas far away. Where a molecule has no bound empty level, its LUMO is a state of its box. A d band's centre is taken from 10 eV below the Fermi level to 5 eV above. The dipole is the whole cell's, and is positive where its positive end is on top.", "in_order": [{"state": "the surface before the step", "is": "a minimum", "bonded_neighbours_Å": {"Ta50": "10 Ta at 2.78 to 3.30", "Ta62": "10 Ta at 2.78 to 3.29"}, "bader_charges_e": {"Ta50": -0.13, "Ta62": -0.13}, "work_function_eV": 4.98, "d_band_centres_from_the_fermi_level_eV": {"Ta50": 0.65, "Ta62": 0.65}, "dipole_e_Å": 0.04}, {"state": "the arriving gas", "is": "a molecule of AlC₂H₇", "lengths_Å": {"Al65–H66": 1.59}, "bonded_neighbours_Å": {"Al65": "H66 1.59, C67 1.95, C71 1.95", "H66": "Al65 1.59"}, "bader_charges_e": {"Al65": 2.32, "H66": -0.77}, "homo_lumo_gap_eV": {"r²SCAN+rVV10": 5.52}}, {"state": "the path's start", "is": "no minimum, but the point from which DFT's free relaxation began, as the potential's search placed it", "energy_eV": -0.29, "lengths_Å": {"Al65–H66": 1.62, "Al65–Ta50": 4.55, "H66–Ta62": 4.13}}, {"state": "the path's end", "is": "a minimum", "energy_eV": -3.38, "lengths_Å": {"Al65–H66": 4.19, "Al65–Ta50": 3.23, "H66–Ta62": 4.48}, "bonded_neighbours_Å": {"Ta50": "H66 2.01, 10 Ta at 2.79 to 3.31, Al65 3.23", "Ta62": "Al65 2.74, 10 Ta at 2.76 to 3.33", "Al65": "C71 1.95, C67 2.08, Ta51 2.72, Ta62 2.74, Ta50 3.23, Ta63 3.26", "H66": "Ta50 2.01, Ta49 2.05, Ta54 2.05"}, "bader_charges_e": {"Ta50": 0.18, "Ta62": -0.17, "Al65": 1.32, "H66": -0.63, "sum over the atoms from the gas": -0.81}, "work_function_eV": 4.54, "dipole_e_Å": 0.33, "other_bonds_since_the_reactants": "Ta49–H66, Ta50–H66, Ta51–Al65, Ta51–C67, Ta51–H68, Ta54–H66, Ta62–Al65 and Ta63–Al65 formed"}]}, "structures": {"about": "Positions in Å of the reacting groups and the atoms that hold them, with the vacuum along +z. The slab is periodic in its plane, so two bonded atoms may be printed a cell apart. The minima and saddles are r²SCAN+rVV10's.", "the path's start": "Ta49 3.81 5.37 12.89; Ta50 2.85 8.06 12.97; Ta51 1.90 10.76 12.89; Ta54 5.71 8.07 12.88; Ta62 -0.01 8.07 12.90; Ta63 -0.95 10.76 12.89; Al65 2.54 7.81 17.51; H66 2.72 7.44 15.94; C67 3.21 9.51 18.16; H68 3.84 10.04 17.45; H69 3.80 9.36 19.08; H70 2.39 10.17 18.43; C71 1.72 6.53 18.73; H72 2.06 5.50 18.54; H73 1.96 6.77 19.76; H74 0.63 6.50 18.65", "the path's end": "Ta49 3.84 5.38 12.92; Ta50 2.79 8.09 12.91; Ta51 1.88 10.76 13.21; Ta54 5.72 8.02 12.92; Ta62 -0.04 8.06 12.86; Ta63 -0.96 10.74 12.89; Al65 0.80 9.23 15.19; H66 4.20 7.11 13.95; C67 1.94 10.91 15.62; H68 2.43 11.77 15.09; H69 2.74 10.48 16.22; H70 1.23 11.40 16.29; C71 0.31 8.50 16.94; H72 1.20 8.18 17.48; H73 -0.20 9.26 17.54; H74 -0.35 7.64 16.84"}, "run_times": ["search for the step's paths with the learned potential PET-MAD and D3(BJ) (74 atoms): 2,175 s on 16 vCPUs (AMD EPYC).", "first guesses at the step's saddles with the learned potential PET-MAD and D3(BJ) (74 atoms): 154 s on 16 vCPUs (AMD EPYC).", "searches for saddles and their ends with a learned potential, and not DFT, 3 runs (74 atoms): 38 to 93 s each on one shared H100.", "turning groups about their bonds, with no energies: 4 s on 4 vCPUs (Intel Xeon).", "relaxations with a learned potential, and not DFT, 2 runs (74 atoms): 31 to 41 s each on one shared H100.", "checks of the proposed structures with the learned potential PET-MAD and D3(BJ), 2 runs (74 atoms): 21 to 71 s each on 8 vCPUs (AMD EPYC, Intel Xeon).", "r²SCAN+rVV10 relaxation in our DFT code, with the learned potential PET-MAD choosing the steps, 16 runs (64 to 74 atoms): 187 to 2,763 s each on 16 vCPUs (AMD EPYC, Intel Xeon).", "r²SCAN+rVV10 single point in our DFT code, with a search for lower electronic states, 20 runs (64 to 74 atoms): 1,110 to 4,594 s each on 16 vCPUs (AMD EPYC, Intel Xeon, Intel Xeon 6975P-C).", "r²SCAN+rVV10 relaxation of a molecule in our DFT code, with the learned potential PET-MAD choosing the steps (10 atoms): 75 s on 8 vCPUs (Intel Xeon).", "r²SCAN+rVV10 single point of a molecule in our DFT code, with a search for lower electronic states (10 atoms): 65 s on 8 vCPUs (Intel Xeon).", "r²SCAN+rVV10 search for saddles and their ends in our DFT code, with the learned potential PET-MAD choosing the steps, 2 runs (74 atoms): 3,288 to 8,807 s each on 16 vCPUs (Intel Xeon).", "search for the lowest product with the learned potential PET-MAD and D3(BJ) (74 atoms): 168 s on 16 vCPUs (AMD EPYC).", "rev-vdW-DF2 single point of a molecule in our DFT code, with a search for lower electronic states (10 atoms): 27 s on 8 vCPUs (Intel Xeon).", "RPBE single point of a molecule in our DFT code, with a search for lower electronic states (10 atoms): 13 s on 8 vCPUs (Intel Xeon).", "rev-vdW-DF2 single point in our DFT code, with a search for lower electronic states, 4 runs (64 to 74 atoms): 635 to 1,296 s each on 16 vCPUs (AMD EPYC, Intel Xeon, Intel Xeon 6975P-C).", "RPBE single point in our DFT code, with a search for lower electronic states, 5 runs (64 to 74 atoms): 1,025 to 1,722 s each on 16 vCPUs (AMD EPYC, AMD EPYC 9755, Intel Xeon).", "r²SCAN+rVV10 force constants by finite differences in our DFT code, 4 runs (64 to 74 atoms): 818 to 7,001 s each on 16 vCPUs (AMD EPYC, Intel Xeon, Intel Xeon 6975P-C).", "r²SCAN+rVV10 force constants by finite differences in our DFT code (10 atoms): 367 s on 8 vCPUs (Intel Xeon).", "a run of our DFT code that needed more memory (74 atoms): 2,325 s on 16 vCPUs (Intel Xeon).", "rev-vdW-DF2 single point in our DFT code, with a search for lower electronic states (74 atoms): 336 s on 32 vCPUs (AMD EPYC)."]}